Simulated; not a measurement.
{"formula": "CaInVCl6", "space_group": "P312", "property": "relaxed structure and formation energy", "method": {"name": "r²SCAN+U+rVV10 (U = 1 eV on V)", "program": "dft", "known_error": "On oxides and halides with a U in our tests, it missed measured formation enthalpies by 0.03 eV per atom and volumes by 2% on average. Its competing phases and elements may have used any of our builds. Put on one zero, their energies agreed within 0.13 meV per atom in nine of ten, but about one magnetic run in fifty ended in another state."}, "notes": ["A learned potential took the relaxation's first steps, and DFT finished it. No distortion of lower symmetry was looked for, except any that an order of spins or orbitals brings, so the crystal may be unstable against one.", "The hull is built from a list of measured and predicted phases of these elements, in the same method. Most of those were relaxed by a learned potential and then loosely by DFT, which in a few left the potential's cell as it was.", "The energies of the metals with a U, and of O₂, F₂ and Cl₂, each have a shift that is fitted to measured formation enthalpies.", "The formation energy is relative to fcc Ca, fcc In, V's fitted energy and Cl₂'s fitted energy.", "Our list of phases has no other structure of this formula, so none was compared.", "In our tests on five chlorides and bromides, the gap in r²SCAN with a U was up to 1.5 eV too narrow.", "r²SCAN+U+rVV10 can choose the wrong magnetic order, or give one to a crystal that really has none."], "caution": "Some of these results are doubtful; see the notes after them.", "structure": {"cell": {"a": 6.707, "c": 6.599}, "sites": [["Ca", "1a", 0, 0, 0], ["In", "1d", "1/3", "2/3", 0.5], ["V", "1e", "2/3", "1/3", 0], ["Cl", "6l", 0.3691, 0.0485, 0.7882]], "relaxed_in": "r²SCAN+U+rVV10 (U = 1 eV on V)", "before_relaxation": {"source": "a calculated one from the Alexandria database", "space_group": "P312", "cell": {"a": 6.773, "c": 6.765}, "sites": [["Ca", "1a", 0, 0, 0], ["In", "1d", "1/3", "2/3", 0.5], ["V", "1e", "2/3", "1/3", 0], ["Cl", "6l", 0.3707, 0.0536, 0.7913]]}}, "values": {"formation_energy_eV_per_atom": -1.751, "energy_above_hull_meV_per_atom": 115, "band_gap_eV": 0.78, "gap_is_direct": false, "least_direct_gap_eV": 0.8, "density_g_per_cm3": 2.7, "volume_Å3_per_atom": 28.57, "magnetic_order": "ferromagnetic", "kind_of_order_is_decided_in_this_method": false, "net_moment_μB_per_formula_unit": 2.0, "dimensions_of_bonding": 3, "is_polar": false, "nearest_neighbours_Å": {"V–Cl": 2.4, "Ca–Cl": 2.72, "In–Cl": 3.1}, "neighbours": {"Ca": "6 Cl at 2.72 Å [CaCl₆ octahedron, angles 76 to 96°]", "In": "6 Cl at 3.10 Å [InCl₆ octahedron, angles 86 to 99°]", "V": "6 Cl at 2.40 Å [VCl₆ octahedron]", "Cl": "1 V at 2.40 Å, 1 Ca at 2.72 Å and 1 In at 3.10 Å"}, "shortest_distances_of_other_pairs_Å": {"Ca–V": 3.87}, "lowest_mixture_of_other_formulas": [{"formula": "VCl2", "space_group": "P-3m1", "share_of_atoms": 0.333, "formation_energy_eV_per_atom": -1.623, "structure_is_from": "the Materials Project"}, {"formula": "CaCl2", "space_group": "Pbca", "share_of_atoms": 0.333, "formation_energy_eV_per_atom": -2.734, "structure_is_by_analogy": true}, {"formula": "InCl3", "space_group": "C2/m", "share_of_atoms": 0.185, "formation_energy_eV_per_atom": -1.377, "structure_is_by_analogy": true}, {"formula": "In7Cl9", "space_group": "Pa-3", "share_of_atoms": 0.148, "formation_energy_eV_per_atom": -1.074, "structure_is_from": "the Materials Project"}], "energy_above_that_mixture_meV_per_atom": 115}, "notes_on_the_results": {"notes": ["The lowest orders that were compared lie within 1 meV per magnetic atom of each other, so in this method the crystal would order only below about 10 K, if at all, unless other pairs of spins couple more strongly.", "Through its 6 Cl, Ca shares edges with 3 V, and corners with 6 In. Through its 6 Cl, In shares corners with 6 Ca and 6 V. Through its 6 Cl, V shares edges with 3 Ca, and corners with 6 In.", "The CaCl₂ in the mixture lies 10 meV per atom below a measured form, which is in space group Pnnm (COD 1011280).", "The magnetic order is undecided, since the lowest states are too close to rank with confidence.", "Occupations of the d shells' natural orbitals, out of 1 for each spin, with U = 1 eV on V: V, majority 0.99 × 2, 0.29 × 2, 0.13 and minority 0.23 × 2, 0.09, 0.07 × 2.", "The electrons with a U may settle in several states, and this is the lowest that a search found in this cell.", "The band gap is indirect, from A to Γ. Both edges of the gap belong to the majority spin. The least direct gap within one spin lies at a point near k = (0.65, −0.33, 0.03). Here k is in the reciprocal axes of the conventional cell."]}, "run_times": {"relaxation_and_ground_state": ["The learned potential PET-OMat, first guess at the structure, which DFT may not use (9 atoms): 7 s on 4 vCPUs (AMD EPYC).", "r²SCAN+U+rVV10 single point (9 atoms, 4×4×4 k-mesh, spin-polarised): 2.1 min on 4 vCPUs (Intel Xeon).", "r²SCAN+U+rVV10 search for the lowest filling of the orbitals, 2 runs (9 atoms, 12 k-points, spin-polarised, light settings): 22 s to 1.7 min each on 4 vCPUs (Intel Xeon).", "r²SCAN+U+rVV10 single point, 6 runs: from 10 s (9 atoms, 4×4×4 k-mesh, light settings) to 27 s (9 atoms, 4×4×4 k-mesh, spin-polarised) on 4 vCPUs (Intel Xeon), summing to 1.8 min.", "r²SCAN+U+rVV10 single point, 3 runs (spin-polarised): from 9 s to 30 s (both of those: 18 atoms, 32 k-points, light settings) on 16 vCPUs (Intel Xeon), summing to 56 s.", "r²SCAN+U+rVV10 relaxation, 4 runs (spin-polarised): from 9 s (9 atoms, 150 k-points, 2 steps) to 33 s (9 atoms, 4×4×4 k-mesh, 7 steps) on 16 vCPUs (Intel Xeon), summing to 71 s.", "r²SCAN+U+rVV10 single point with band energies, 3 runs (9 atoms, 150 k-points, spin-polarised): from 12 s (bands at 42 k-points) to 31 s (bands at 66 k-points) on 16 vCPUs (Intel Xeon), summing to 63 s.", "Together these used 75 vCPU-minutes."]}}